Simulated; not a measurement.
{"formula": "LiCuMgS2", "space_group": "Pccm", "property": "Bader charges", "method": {"name": "r²SCAN, with Bader's analysis of the density", "program": "our DFT code", "known_error": "In our tests on over 100 crystals, our DFT code's and VASP's mean charges of an element differed by 0.01 e in the median, and by about 0.3 e at most, in perchlorates, where our DFT code's match a calculation with all the electrons."}, "notes": ["A Bader charge is not an oxidation state: in a salt it's usually smaller, and in an alloy it also counts how the atoms share the space.", "Our own script averages the atoms' charges, and gives any maximum of the density on a bond between two like atoms of a non-metal or metalloid to those atoms.", "The remaining notes are on the crystal's structure and ground state.", "r²SCAN puts Cu's and Ag's filled d levels too high, so such a compound's gap is typically 0.6 to 1.1 eV too narrow, and can close."], "values": {"mean_charges_e": {"Li": 0.9, "Cu": 0.25, "Mg": 1.68, "S": -1.41}, "mean_basin_volumes_Å3": {"Li": 3.9, "Cu": 18.8, "Mg": 6.2, "S": 33.7}}, "structure": {"cell": {"a": 5.349, "b": 5.668, "c": 6.347}, "sites": [["Li", "2e", 0, 0, 0.25], ["Cu", "2d", 0.5, 0, 0], ["Mg", "2h", 0.5, 0.5, 0.25], ["S", "4q", 0.2326, 0.2767, 0]], "relaxed_in": "r²SCAN", "starting_structure": "a calculated one from the Alexandria database"}, "ground_state": {"method": "r²SCAN", "program": "our DFT code", "energy_above_hull_meV_per_atom": 87, "magnetic_order": "none"}, "run_times": {"this_property": ["Our DFT code, r²SCAN single point with Bader charges (10 atoms, 200 k-points): 7 s on 4 vCPUs (AMD EPYC)."]}}